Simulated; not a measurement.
{"formula": "Sr2Ti4O9F2", "space_group": "C2/m", "property": "relaxed structure and formation energy", "method": {"name": "r²SCAN", "program": "dft", "known_error": "On oxides and halides in our tests, it missed measured formation enthalpies by 0.07 eV per atom and volumes by 1% on average. Its competing phases and elements may have used any of our builds. Put on one zero, their energies agreed within 0.13 meV per atom in nine of ten, but about one magnetic run in fifty ended in another state."}, "notes": ["A learned potential took the relaxation's first steps, and DFT finished it. No distortion of lower symmetry was looked for, except any that an order of spins or orbitals brings, so the crystal may be unstable against one.", "The hull is built from a list of measured and predicted phases of these elements, in the same method. Most of those were relaxed by a learned potential and then loosely by DFT, which in a few left the potential's cell as it was.", "In our tests the cohesive energies of 22 transition metals missed by 0.4 eV per atom on average, and a compound carries its elements' errors in proportion.", "A label such as Ti1 counts that element's sites, in the structure's order.", "Our list of phases has no other structure of this formula, so none was compared.", "In a wide-gap oxide of Ti, V, Nb, Ta, Mo or W, the gap in r²SCAN is typically 0 to 15% below the measured edge of absorption, by our tests."], "structure": {"cell": {"a": 14.772, "b": 3.815, "c": 10.285, "beta": 133.86}, "sites": [["Sr", "4i", 0.4175, 0, 0.1476], ["Ti", "4i", 0.1168, 0, 0.544], ["Ti", "4i", 0.1624, 0, 0.2296], ["O", "2a", 0, 0, 0], ["O", "4i", 0.0639, 0, 0.6643], ["O", "4i", 0.1117, 0, 0.3421], ["O", "4i", 0.3042, 0, 0.7608], ["O", "4i", 0.3529, 0, 0.4364], ["F", "4i", 0.2084, 0, 0.0576]], "relaxed_in": "r²SCAN", "before_relaxation": {"source": "a guess, made by putting other elements into another crystal's structure, and relaxing or resizing it with learned potentials", "space_group": "C2/m", "cell": {"a": 14.777, "b": 3.806, "c": 10.292, "beta": 133.94}, "sites": [["Sr", "4i", 0.418, 0, 0.1479], ["Ti", "4i", 0.1167, 0, 0.5437], ["Ti", "4i", 0.1623, 0, 0.2294], ["O", "2a", 0, 0, 0], ["O", "4i", 0.0643, 0, 0.6646], ["O", "4i", 0.1114, 0, 0.3417], ["O", "4i", 0.3039, 0, 0.7593], ["O", "4i", 0.3534, 0, 0.4375], ["F", "4i", 0.2091, 0, 0.0592]]}}, "values": {"formation_energy_eV_per_atom": -3.523, "energy_above_hull_meV_per_atom": 2, "cohesive_energy_eV_per_atom": 6.44, "band_gap_eV": 3.05, "gap_is_direct": false, "least_direct_gap_eV": 3.19, "density_g_per_cm3": 4.36, "volume_Å3_per_atom": 12.29, "magnetic_order": "none", "dimensions_of_bonding": 3, "is_polar": false, "nearest_neighbours_Å": {"Ti–O": 1.76, "Ti–F": 2.29, "Sr–F": 2.47}, "neighbours": {"Sr": "3 F (2 at 2.47 and 1 at 2.54 Å) and 8 O at 2.59 to 3.16 Å [1 more O at 3.52 Å]", "Ti1": "6 O at 1.87 to 2.02 Å [TiO₆ octahedron, angles 80 to 100°]", "Ti2": "5 O at 1.76 to 2.04 Å and 1 F at 2.29 Å [TiO₅F octahedron, uneven bonds, angles 80 to 103°]", "O1": "2 Ti at 1.87 Å (180° apart) and 4 Sr at 3.16 Å", "O2": "2 Ti at 1.87 and 1.95 Å (99° apart) and 2 Sr at 2.59 Å", "O3": "2 Ti at 1.76 and 2.02 Å (161° apart) and 2 Sr at 2.81 Å", "O4 and O5": "3 Ti at 1.94 to 2.04 Å and 1 Sr at 3.07 to 3.11 Å", "F": "1 Ti at 2.29 Å and 3 Sr (2 at 2.47 and 1 at 2.54 Å)"}, "shortest_distances_of_other_pairs_Å": {"Ti–Ti": 2.9, "Sr–Ti": 3.51, "Sr–Sr": 3.81}, "lowest_mixture_of_other_formulas": [{"formula": "TiO2", "space_group": "I4_1/amd", "share_of_atoms": 0.529, "formation_energy_eV_per_atom": -3.326, "structure_is_from": "the Materials Project"}, {"formula": "SrTiO3", "space_group": "I4/mcm", "share_of_atoms": 0.294, "formation_energy_eV_per_atom": -3.454, "structure_is_from": "the Materials Project"}, {"formula": "SrF2", "space_group": "Fm-3m", "share_of_atoms": 0.176, "formation_energy_eV_per_atom": -4.24, "structure_is_from": "the Materials Project"}], "energy_above_that_mixture_meV_per_atom": 2}, "notes_on_the_results": {"notes": ["Through its 8 O and 3 F, Sr shares faces with 2 Sr and 4 Ti, edges with 3 Sr and 2 Ti, and corners with 2 Sr and 5 Ti. Through its 6 O, Ti1 shares faces with 2 Sr, edges with 3 Ti, and corners with 3 Sr and 3 Ti (Ti–O–Ti 160 to 161°). Through its 5 O and 1 F, Ti2 shares faces with 2 Sr, edges with 2 Sr and 2 Ti, and corners with 2 Sr and 4 Ti (Ti–O–Ti 155 to 180°).", "The formation energy is relative to fcc Sr (ferromagnetic in r²SCAN, unlike the real metal; the moments lower that metal by about 8 meV per Sr atom), ω-Ti (lower in r²SCAN than its usual form), O₂ molecules and F₂ molecules.", "The TiO₂ in the mixture lies 14 meV per atom below its usual form, which is in space group P4_2/mnm (COD 9001681).", "The relaxed crystal is itself among the listed phases, one built by analogy with a form of Pb₂Ti₄O₉F₂.", "No moments survive from a start with parallel spins.", "The band gap is indirect, from a point near k = (0, 0.4, 0.5) to the zone-boundary point k = (1, 0, −0.5). The least direct gap lies at a point near k = (0.62, 0, −0.5). Here k is in the reciprocal axes of the conventional cell."]}, "run_times": {"relaxation_and_ground_state": ["The learned potential PET-MAD, first guess at the structure, which DFT may not use (17 atoms): 10 s on 4 vCPUs (AMD EPYC).", "r²SCAN single point (17 atoms, 48 k-points, spin-polarised): 13 s on 4 vCPUs (AMD EPYC).", "r²SCAN single point (17 atoms, 180 k-points): 9 s on 16 vCPUs (AMD EPYC).", "r²SCAN relaxation (17 atoms, 48 k-points, 8 steps): 10 s on 16 vCPUs (AMD EPYC).", "r²SCAN single point with band energies (17 atoms, 48 k-points, bands at 116 k-points): 12 s on 16 vCPUs (AMD EPYC).", "r²SCAN single point with band energies, 2 runs (17 atoms, 48 k-points): 15 s (bands at 20 k-points) and 22 s (bands at 41 k-points) on 4 vCPUs (AMD EPYC).", "Together these used 12 vCPU-minutes."]}}